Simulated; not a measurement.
{"material": "amorphous SiO₂/largely crystalline HfO₂ with an oxide layer of 75% Pm and 25% Mg", "family": "dipole layers between amorphous silica and largely crystalline hafnia", "design": {"dopant": "Pm", "codopant": "Mg", "share": 25}, "added_cations_1e14_per_cm2": {"Mg": 1.81, "Pm": 5.44}, "method": "Learned potentials made this structure. NEP89 quenched the two films, and PET-MAD relaxed them, and then, with every mass set to 25 u, melted the middle of the stack at 5000 K, held it at 3200 K for 4.5 ps, cooled it to 1400 K in 9 ps and then to 100 K, and relaxed it. r²SCAN in our DFT code at 500 eV (PAW, Γ point, dipole correction) then relaxed it for up to 12 steps, towards 0.12 eV/Å. Atoms tagged 0 stayed where the potentials put them, and those tagged 2 moved as one body. The undoped stacks' and crystalline oxides' values were calculated beforehand in our DFT code, with the same PAW files. A threshold shift is the vacuum step of a blank, which is the same stack with a layer of HfO₂, less this stack's. The learned potential is poor for open 4f shells, so it melted La in place of Pm, and only the DFT relaxation tells the two apart. There Pm is trivalent, with its 4f electrons held in the core, so their levels are left out of the gap.", "check_against_measurements": "This method missed its check: for six elements, differences between mean shifts were 0.32 V off, where 0.25 was allowed and predicting no change gives 0.44. That supports a large change's direction, and not its size. The other quantities are unchecked. No measured shift was compared for Pm.", "limits": "There is no silicon channel, gate metal or fixed charge, and the layer was put at the interface by hand. The potentials have no explicit long-range electrostatics. PET-MAD's energies favour large dipoles more than r²SCAN's do, so it probably exaggerates differences between layers. The slab's free faces can set its gap. The melt's height is fixed by an assumed volume for each oxide, which the added thickness mostly repeats.", "note": "This is one small glass. Its step scatters from glass to glass by 0.6 to 1.2 V, depending on the layer, so only the mean of many is a prediction. A state's shares are as our DFT code divides it among the atoms, and another division would give other shares.", "caution": "Some of these results are doubtful; see the notes after them.", "zero_of_the_shifts": "The blank only adds HfO₂ to HfO₂, which should shift nothing, yet its vacuum step lies 0.26 ± 0.05 V from that of the stack with no layer, for an unknown cause. So the zero of these shifts is unsure by about that much, and those from the blank were mostly more negative than the measured ones.", "threshold_shift_of_all_cells_V": {"mean": -0.619, "standard_error": 0.078, "cells": 128, "mean_from_the_stack_with_no_layer": -0.355}, "r2SCAN": {"vacuum_step_hafnia_less_silica_eV": -0.407, "slab_gap_eV": 3.963, "highest_filled_state_shares": {"O": 0.96, "Si": 0.01, "Hf": 0.02, "Pm": 0.01, "Mg": 0.0}, "lowest_empty_state_shares": {"O": 0.45, "Si": 0.0, "Hf": 0.33, "Pm": 0.21, "Mg": 0.0}, "threshold_shift_V": -1.008, "largest_force_left_eV_per_angstrom": 0.081, "dopants": {"Mg": {"effective_coordination_number": 3.95, "oxygen_bond_angstrom": 2.046, "share_of_its_oxygens_on_Si": 0.75, "share_of_its_oxygens_on_Hf": 0.5}, "Pm": {"effective_coordination_number": 5.44, "oxygen_bond_angstrom": 2.386, "share_of_its_oxygens_on_Si": 0.17, "share_of_its_oxygens_on_Hf": 0.87}}, "Si_O_Si_bridges": 42, "oxygens_on_one_Si": 12, "O_O_bonds": 0}, "structure_from_the_learned_potentials": {"cell_angstrom": [10.5, 10.5, 29.0], "elements": "O O O O O Si Si O Si Si Si O Si Si O O O Si O Si Si O O Si Si Si O O O O O Si O O O O O O O O Si O O O Si O O O O O O O O Si O O O Si Si O Si Si Si O Si O Si O O O O O Hf O O O Hf O Hf O O O O O O O Hf O O O Hf Hf O O O O Hf O O O O O O Hf Hf O Hf O Hf O O Hf O O Hf Hf O O Hf O Hf O Hf O Hf O Hf O O Hf O Hf O O Hf O O O O O O O Hf Hf O O Pm Mg Pm Pm Mg O O O Pm O O O Pm O O O Pm", "tags": "1010110000001111001011010011000100110011101000010101110010110100101101102112222212121122122122212121111111122221112221122112111222121212212112111111111111111111111", "positions_angstrom": [[10.133, 7.299, 10.723], [6.463, 9.793, 5.325], [8.064, 5.474, 12.706], [7.145, 3.904, 5.705], [7.505, 7.831, 11.872], [9.296, 0.741, 9.035], [5.062, 9.721, 6.163], [4.737, 3.018, 6.249], [2.286, 0.317, 6.242], [1.471, 7.931, 7.511], [6.609, 5.971, 8.598], [3.157, 4.156, 7.979], [3.007, 3.665, 14.843], [0.233, 5.79, 10.951], [1.302, 8.22, 9.07], [3.596, 3.448, 13.228], [5.326, 6.929, 8.223], [5.747, 4.28, 6.44], [1.252, 9.254, 11.45], [3.699, 2.698, 7.438], [0.351, 8.704, 10.265], [4.824, 2.009, 11.407], [3.79, 0.089, 5.606], [4.916, 2.361, 13.026], [8.681, 3.822, 6.273], [6.807, 9.943, 8.592], [9.791, 9.902, 9.823], [4.427, 3.478, 15.544], [4.597, 8.189, 6.053], [6.177, 4.528, 7.991], [0.676, 4.201, 8.617], [3.758, 1.921, 10.188], [8.748, 3.639, 7.893], [8.982, 10.395, 5.385], [0.512, 5.588, 12.504], [6.934, 5.853, 10.162], [1.889, 9.407, 6.954], [8.011, 6.479, 7.877], [9.66, 2.165, 9.799], [7.675, 0.784, 8.991], [2.151, 4.322, 9.264], [4.516, 2.015, 8.657], [4.773, 1.118, 14.125], [9.978, 0.842, 7.602], [9.97, 1.032, 5.986], [5.452, 10.163, 7.702], [8.366, 7.775, 5.562], [2.744, 3.226, 10.29], [2.732, 6.909, 7.259], [3.205, 7.059, 13.224], [0.962, 0.732, 5.378], [2.601, 0.235, 13.16], [2.757, 0.681, 10.5], [1.778, 0.272, 11.808], [9.45, 2.54, 5.626], [2.49, 1.681, 7.116], [5.094, 8.752, 12.276], [7.912, 9.303, 5.904], [6.561, 9.162, 11.7], [6.46, 9.34, 10.052], [9.066, 6.73, 6.617], [7.035, 6.248, 11.752], [4.341, 6.862, 6.914], [4.889, 5.607, 6.009], [4.771, 7.373, 13.105], [9.337, 5.275, 5.935], [9.752, 3.678, 9.15], [7.138, 10.379, 12.607], [0.046, 7.358, 6.947], [1.793, 5.571, 10.304], [9.609, 4.711, 10.397], [7.828, 9.237, 7.537], [9.669, 9.442, 22.135], [9.473, 3.543, 16.669], [9.856, 0.832, 17.515], [0.282, 0.692, 21.856], [7.001, 7.691, 23.226], [5.849, 2.442, 23.666], [4.41, 2.44, 22.146], [3.041, 9.433, 23.608], [9.772, 9.413, 19.982], [0.597, 5.942, 23.672], [3.475, 1.166, 17.114], [5.85, 5.945, 23.666], [5.467, 7.358, 14.551], [6.695, 2.073, 15.987], [7.001, 4.192, 23.232], [3.04, 5.936, 23.62], [6.36, 9.566, 16.168], [0.283, 4.19, 21.859], [9.666, 2.442, 22.138], [10.239, 1.949, 15.664], [3.004, 0.69, 21.661], [5.53, 4.19, 21.85], [3.041, 2.432, 23.624], [2.398, 5.164, 14.818], [9.668, 5.942, 22.134], [1.719, 9.991, 18.997], [0.598, 2.439, 23.675], [8.428, 7.19, 14.988], [0.875, 0.203, 15.482], [4.048, 4.163, 17.953], [7.043, 9.436, 19.652], [6.772, 7.398, 16.04], [6.716, 0.487, 14.813], [6.609, 5.462, 16.592], [5.12, 2.563, 17.182], [5.531, 7.688, 21.84], [4.412, 5.938, 22.145], [3.007, 7.678, 21.66], [8.288, 2.445, 23.604], [5.674, 5.469, 18.507], [5.581, 0.835, 18.299], [1.291, 7.521, 17.056], [1.749, 7.687, 23.245], [1.748, 4.187, 23.251], [8.257, 4.192, 21.647], [4.311, 2.371, 20.043], [2.801, 0.388, 15.129], [8.257, 0.696, 21.646], [6.998, 0.692, 23.229], [1.735, 2.148, 19.342], [0.132, 0.709, 19.278], [8.288, 9.442, 23.596], [2.88, 4.016, 19.553], [9.447, 2.309, 19.99], [3.294, 0.754, 19.148], [3.005, 4.179, 21.667], [0.598, 9.439, 23.673], [4.414, 9.438, 22.138], [1.358, 5.084, 19.01], [1.75, 0.688, 23.247], [0.554, 7.737, 14.412], [0.285, 7.692, 21.851], [5.679, 9.309, 18.321], [5.85, 9.442, 23.659], [8.289, 5.946, 23.598], [3.178, 9.001, 15.501], [8.259, 7.69, 21.644], [4.25, 9.508, 19.752], [4.184, 5.717, 19.981], [5.528, 0.692, 21.844], [8.335, 7.8, 19.524], [2.219, 7.288, 15.249], [0.468, 1.183, 11.979], [8.185, 8.051, 17.55], [7.025, 1.651, 19.832], [9.596, 6.696, 13.484], [7.628, 4.171, 14.898], [9.499, 4.405, 18.777], [2.47, 5.317, 12.736], [7.302, 6.066, 19.44], [9.873, 6.479, 19.891], [6.528, 3.479, 18.488], [8.88, 1.714, 12.359], [5.473, 6.145, 12.247], [8.736, 0.575, 14.819], [1.878, 2.545, 15.185], [1.617, 7.485, 19.371], [5.344, 7.406, 17.749], [9.482, 2.967, 14.072], [6.478, 2.772, 13.264], [9.931, 8.957, 16.112]]}, "structure_after_r2SCAN": {"cell_angstrom": [10.5, 10.5, 29.0], "elements": "O O O O O Si Si O Si Si Si O Si Si O O O Si O Si Si O O Si Si Si O O O O O Si O O O O O O O O Si O O O Si O O O O O O O O Si O O O Si Si O Si Si Si O Si O Si O O O O O Hf O O O Hf O Hf O O O O O O O Hf O O O Hf Hf O O O O Hf O O O O O O Hf Hf O Hf O Hf O O Hf O O Hf Hf O O Hf O Hf O Hf O Hf O Hf O O Hf O Hf O O Hf O O O O O O O Hf Hf O O Pm Mg Pm Pm Mg O O O Pm O O O Pm O O O Pm", "tags": "1010110000001111001011010011000100110011101000010101110010110100101101102112222212121122122122212121111111122221112221122112111222121212212112111111111111111111111", "positions_angstrom": [[10.132, 7.326, 10.746], [6.463, 9.793, 5.325], [8.04, 5.595, 12.742], [7.145, 3.904, 5.705], [7.539, 7.885, 11.766], [9.289, 0.751, 9.035], [5.062, 9.721, 6.163], [4.737, 3.018, 6.249], [2.286, 0.317, 6.242], [1.471, 7.931, 7.511], [6.609, 5.971, 8.598], [3.157, 4.156, 7.979], [3.205, 3.841, 14.671], [0.236, 5.804, 10.943], [1.286, 8.205, 9.067], [3.72, 3.58, 13.048], [5.326, 6.929, 8.223], [5.747, 4.28, 6.44], [1.278, 9.273, 11.427], [3.699, 2.698, 7.438], [0.356, 8.724, 10.263], [4.863, 2.013, 11.316], [3.79, 0.089, 5.606], [5.027, 2.473, 12.887], [8.681, 3.822, 6.273], [6.807, 9.943, 8.592], [9.784, 9.906, 9.812], [4.675, 3.629, 15.271], [4.597, 8.189, 6.053], [6.177, 4.528, 7.991], [0.676, 4.201, 8.617], [3.76, 1.912, 10.151], [8.748, 3.639, 7.893], [8.982, 10.395, 5.385], [0.516, 5.642, 12.491], [6.963, 5.834, 10.151], [1.889, 9.407, 6.954], [8.011, 6.479, 7.877], [9.625, 2.181, 9.803], [7.672, 0.789, 8.972], [2.152, 4.312, 9.264], [4.516, 2.015, 8.657], [4.895, 1.242, 13.993], [9.978, 0.842, 7.602], [9.97, 1.032, 5.986], [5.452, 10.163, 7.702], [8.366, 7.775, 5.562], [2.73, 3.207, 10.274], [2.732, 6.909, 7.259], [3.182, 7.231, 13.021], [0.962, 0.732, 5.378], [2.757, 0.348, 12.986], [2.769, 0.654, 10.363], [1.832, 0.3, 11.71], [9.45, 2.54, 5.626], [2.49, 1.681, 7.116], [5.161, 8.885, 12.268], [7.912, 9.303, 5.904], [6.612, 9.224, 11.642], [6.432, 9.333, 10.01], [9.066, 6.73, 6.617], [7.032, 6.315, 11.721], [4.341, 6.862, 6.914], [4.889, 5.607, 6.009], [4.759, 7.484, 13.011], [9.337, 5.275, 5.935], [9.747, 3.69, 9.154], [7.243, 10.482, 12.437], [0.046, 7.358, 6.947], [1.796, 5.575, 10.291], [9.602, 4.743, 10.381], [7.828, 9.237, 7.537], [9.824, 9.665, 21.751], [9.609, 3.733, 16.436], [10.0, 0.98, 17.185], [0.437, 0.915, 21.472], [7.156, 7.915, 22.842], [6.004, 2.665, 23.282], [4.565, 2.663, 21.762], [3.196, 9.656, 23.224], [9.948, 9.576, 19.605], [0.752, 6.165, 23.287], [3.635, 1.34, 16.868], [6.005, 6.168, 23.282], [5.411, 7.397, 14.469], [6.867, 2.204, 15.763], [7.156, 4.416, 22.847], [3.195, 6.16, 23.235], [6.434, 9.727, 15.948], [0.438, 4.413, 21.475], [9.822, 2.665, 21.754], [10.446, 2.177, 15.425], [3.159, 0.913, 21.276], [5.685, 4.413, 21.466], [3.196, 2.656, 23.24], [2.591, 5.337, 14.685], [9.823, 6.165, 21.75], [1.866, 10.183, 18.718], [0.753, 2.662, 23.291], [8.45, 7.911, 14.532], [1.017, 0.402, 15.196], [4.232, 4.385, 17.597], [7.226, 9.638, 19.293], [6.937, 7.606, 15.732], [6.839, 0.608, 14.604], [6.955, 5.664, 16.278], [5.286, 2.729, 16.963], [5.686, 7.911, 21.456], [4.567, 6.161, 21.761], [3.162, 7.901, 21.276], [8.443, 2.669, 23.219], [5.88, 5.643, 18.184], [5.761, 0.999, 18.006], [1.294, 7.79, 16.835], [1.904, 7.91, 22.861], [1.903, 4.41, 22.867], [8.412, 4.415, 21.262], [4.49, 2.604, 19.652], [2.949, 0.503, 14.958], [8.412, 0.919, 21.262], [7.153, 0.916, 22.845], [1.873, 2.358, 19.027], [0.284, 0.915, 18.938], [8.444, 9.666, 23.212], [3.011, 4.274, 19.178], [9.543, 2.531, 19.59], [3.416, 0.953, 18.899], [3.16, 4.403, 21.283], [0.754, 9.663, 23.289], [4.569, 9.661, 21.753], [1.488, 5.324, 18.674], [1.905, 0.911, 22.863], [0.626, 7.895, 14.205], [0.44, 7.916, 21.467], [5.792, 9.491, 18.046], [6.005, 9.665, 23.275], [8.444, 6.169, 23.214], [3.287, 9.122, 15.322], [8.414, 7.913, 21.26], [4.409, 9.724, 19.494], [4.382, 5.912, 19.617], [5.683, 0.915, 21.46], [8.498, 7.997, 19.149], [2.258, 7.444, 15.089], [0.536, 1.216, 11.859], [8.437, 8.208, 17.187], [7.184, 1.788, 19.494], [9.61, 6.977, 13.264], [7.742, 4.155, 14.73], [9.498, 4.62, 18.513], [2.501, 5.454, 12.605], [7.546, 6.194, 19.083], [10.024, 6.67, 19.556], [6.746, 3.652, 18.197], [8.977, 1.702, 12.311], [5.455, 6.263, 12.139], [8.866, 0.713, 14.536], [2.05, 2.755, 15.034], [1.571, 7.726, 19.087], [5.586, 7.568, 17.488], [9.604, 3.104, 13.852], [6.612, 2.844, 13.055], [10.014, 9.215, 15.754]]}, "notes_on_the_results": {"known_limit": "Where our DFT code holds a lanthanide's 4f shell in the core, it uses pslibrary's PAW files with an added f projector. That projector was set by agreement with VASP, so a repeat in VASP isn't wholly independent. "}, "run_times": ["melt and quench of 2 cells with the learned potential PET-MAD, 64 runs (163 atoms): 2,687 to 6,973 s each on 4 vCPUs (AMD EPYC, Intel Xeon).", "r²SCAN relaxation in our DFT code, 128 runs (163 atoms): 160 to 1,145 s each on 16 vCPUs (AMD EPYC, Intel Xeon).", "HSE06 single point in our DFT code, 4 runs (163 atoms): 549 to 961 s each on 16 vCPUs (AMD EPYC, Intel Xeon)."]}